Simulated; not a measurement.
{"film": "amorphous In–Ga–Zn oxide (In:Ga:Zn = 1:1:2)", "defect": "an oxygen vacancy", "method": "Plane-wave PAW DFT in VASP 6.6.1, with the potentials In_d, Ga_d_GW, Zn, O and H, at 450 eV, in a periodic amorphous cell of about 72 metal atoms, made self-consistent at the one k-point (¼, ¼, ¼). Each run begins with a rough one in PBEsol, which in a charged cell gives a BRMIX warning, as it starts from neutral atoms. Every run is a single point at a structure that r²SCAN relaxed in our DFT code, in a cell that a learned potential had quenched. A defect's structure is a minimum from a search about one site. It needn't be the lowest there, nor its charge the stable one. The cell has one defect for about 100 O, and a uniform background cancels any charge. Its O are matched to the perfect film's by the least movement, which also names any vacant site, and a distance from the defect is from the nearest of that site and its H. r²SCAN and LAK are meta-GGAs, and HSE06 is a screened hybrid. A quadrupole coupling, as NMR sees it, is C_Q = eQV_zz/h, where V_zz is the largest principal value in size of the electric field gradient at the nucleus, with the atoms at rest and no spin. η is that tensor's asymmetry, from 0 to 1, and near 1 the sign of C_Q means little. Q is 2.85783 for ²H, −25.58 for ¹⁷O, 772 for ¹¹⁵In, 107 for ⁷¹Ga and 122 for ⁶⁷Zn, in mb (Pyykkö, Mol. Phys. 116, 1328, 2018), the last good to 8%. The cores are frozen, so their polarisation is left out. The atoms described are any H, any hydroxyl's O, the nearest metal to any H on metal and, where electrons are trapped, the nearby metal or pair of metals whose spheres gain most s electrons in r²SCAN. Beside an H, those must also match the metals that hold the electrons in our DFT code. If that leaves no O or no metal, the most changed one is added, which is that within 4 Å whose 1s level the defect moves most, up or down. In, Ga and Zn count as bonded to O within 2.65, 2.35 and 2.5 Å, and to H within 2.45, 2.2 and 2.25, and H to O within 1.3.", "film's_making": "The film is modelled by 8 cubic, periodic and stoichiometric cells of 162 atoms, with no surface and no hydrogen of their own. A learned potential cooled each from a melt, at 30 K/ps from 1,900 to 700 K, at no pressure. Most compositions were cooled more slowly, but those like this one then tend to crystallise. r²SCAN relaxed the cells to zero pressure, though a cube keeps a shear stress of about 1 GPa, and aged them: it put a vacancy (neutral, and +2) or a proton at each O, or a hydride beside each metal atom, relaxed, undid that and relaxed again, and kept any form that was over 0.04 eV lower with no O–O or metal–metal bond. A wider search can still find lower ones. A sputtered or ALD film isn't made so, and its structure may differ.", "known_errors": "Against PySCF's r²SCAN with all electrons in 11 small molecules, the gradients at In, Ga and Zn were on average 10 to 12% too small with the usual potentials, and 2 to 4% with semicore ones, which free the next s and p shells. With either they were about 4% too small at O, and 3% too large at H. In four cells of amorphous InGaZnO₄, semicore potentials raised In's by 10%, Ga's by 9% and Zn's by 4%. No value here is corrected for that. In five defects' cells with the usual potentials, a cutoff of 600 eV or four k-points moved an element's in r²SCAN by under 1% on average. No larger cell was tried, and no second code has repeated a film.", "lab_check": "Against seven measured couplings of Zn, Ga and O in crystalline oxides and hydroxides, r²SCAN's median miss was 20%, which misses our bar of 15%, LAK's 20% and HSE06's 18%. r²SCAN's were 20 to 26% too small at three Ga, 43% at the one Zn, and up to 17% too large at three O. With semicore potentials, which we tried afterwards, its median miss was 18%. We found none at In or H, or in a film.", "series": "Quadrupole couplings: oxygen vacancies in amorphous In–Ga–Zn oxide (In:Ga:Zn = 1:1:2)", "cell": {"name": "cell 2, site 126", "atoms_with_no_defect": "In18 Ga18 Zn36 O90", "side_Å": 12.79, "film's_density_g/cm³": 5.67}, "charge": "+2", "metals_about_the_vacant_site_in_the_perfect_film": "In3Zn", "atoms_within_4_Å_of_the_defect_or_described_below,_by_their_numbers_in_this_cell,_xyz_in_Å": "the vacant site: 0.00 0.00 0.00; O 137: -0.15 -0.23 1.94; In 3: 0.75 -1.11 -1.61; O 119: -1.25 -1.48 -0.91; In 2: -2.03 -0.50 0.80; Zn 58: 1.59 -0.83 1.66; O 94: -1.96 1.75 -0.06; O 96: -0.53 0.33 -2.67; In 17: -0.75 2.17 -1.63; O 122: 2.31 0.21 -1.69; O 131: 0.87 -3.20 -0.87; Zn 64: -1.88 -1.08 -2.75; O 144: 1.27 2.97 -1.40; O 77: 3.30 -0.55 1.15; O 80: -1.82 -2.64 1.60; O 102: 1.50 -2.82 1.95; In 15: -1.14 1.06 3.50; In 4: -1.39 -3.56 -0.40; O 132: -3.03 0.39 2.46; In 1: -0.23 -2.29 3.21; Zn 41: -1.70 3.35 1.24", "about_this_form": ["The film doesn't go back once this defect is undone, so its changes include a lasting rearrangement."], "nuclei": [{"nucleus": "¹⁷O of atom 102", "is": "the most changed O within 4 Å", "neighbours_(and_how_many_O_each_metal_has)": "Ga at 1.84 Å (4 O), Zn at 2.01 Å (3 O), Zn at 2.10 Å (4 O), In at 2.21 Å (6 O)", "from_the_defect_Å": 3.74, "in_the_perfect_film": "Ga at 1.87 Å (4 O), Zn at 1.99 Å (3 O), Zn at 2.14 Å (4 O), In at 2.17 Å (6 O)", "moved_from_there_Å": 0.24, "in_the_perfect_film_in_r²SCAN": {"C_Q_MHz": 2.02, "η": 0.97}, "C_Q_MHz": {"r²SCAN": 3.15, "LAK": 2.99, "HSE06": 3.27}, "η": {"r²SCAN": 0.96, "LAK": 0.95, "HSE06": 0.99}}, {"nucleus": "⁶⁷Zn of atom 58", "is": "the most changed metal within 4 Å", "neighbours": "O at 1.80, 1.87 and 2.01 Å; nearest metal In at 2.81 Å", "from_the_defect_Å": 2.45, "in_the_perfect_film": "O at 1.88, 1.89, 1.97 and 2.14 Å; nearest metal In at 3.04 Å", "moved_from_there_Å": 0.5, "in_the_perfect_film_in_r²SCAN": {"C_Q_MHz": 25.0, "η": 0.97}, "C_Q_MHz": {"r²SCAN": 49.6, "LAK": 50.1, "HSE06": 50.8}, "η": {"r²SCAN": 0.76, "LAK": 0.73, "HSE06": 0.82}}], "other_atoms_within_4_Å": {"columns": "the atom (and its neighbours), its distance from the defect in Å, C_Q in MHz in the perfect film in r²SCAN, the same here in r²SCAN, LAK and HSE06, and η here in r²SCAN", "rows": ["O 137 (In3Zn) 1.96 3.91 -3.71 -3.49 -3.82 0.73", "In 3 (5 O) 2.09 289 242 239 258 0.82", "O 119 (In3Zn) 2.14 -1.02 1.34 1.26 1.43 0.20", "In 2 (6 O) 2.24 191 260 257 274 0.33", "O 94 (In2Zn2) 2.63 -2.19 -3.34 -3.08 -3.62 0.57", "O 96 (In2Zn2) 2.74 2.16 -1.54 -1.45 -1.64 0.35", "In 17 (4 O, was 5 O) 2.82 -219 -388 -383 -416 0.54", "O 122 (In3) 2.87 2.70 5.71 5.28 6.03 0.77", "O 131 (In2GaZn, was In2Ga) 3.43 5.67 3.65 3.42 3.83 0.72", "Zn 64 (4 O) 3.50 -40.1 -27.8 -27.9 -29.3 0.79", "O 144 (In3Ga) 3.52 1.63 1.70 1.56 1.77 0.12", "O 77 (GaZn2, was InGaZn2) 3.54 2.50 4.61 4.25 4.81 0.80", "O 80 (In3Zn, was In2Zn2) 3.59 -2.80 2.16 2.03 2.25 0.34", "In 15 (6 O) 3.83 -216 172 169 181 0.28", "In 4 (6 O, was 5 O) 3.84 329 157 156 164 0.38", "O 132 (In2Zn2) 3.92 -1.71 -2.48 -2.40 -2.53 0.93", "In 1 (6 O) 3.95 -110 -63 -63 -66 0.49", "Zn 41 (4 O) 3.95 19.7 18.8 19.2 19.3 0.76"]}, "run_times": ["r²SCAN ground state, with core levels and field gradients, in VASP, 2 runs (161 to 162 atoms): 608 to 656 s each on 16 vCPUs (AMD EPYC, Intel Xeon).", "LAK ground state, with core levels and field gradients, in VASP (161 atoms): 608 s on 16 vCPUs (AMD EPYC).", "HSE06 ground state, with core levels and field gradients, in VASP (161 atoms): 3,337 s on 16 vCPUs (AMD EPYC)."]}